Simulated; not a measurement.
{"formula": "TlH3F4", "space_group": "R-3c", "property": "Bader charges", "method": {"name": "r²SCAN, with Bader's analysis of the density", "program": "our DFT code", "known_error": "In our tests on over 100 crystals, our DFT code's and VASP's mean charges of an element differed by 0.01 e in the median, and by about 0.3 e at most, in perchlorates, where our DFT code's match a calculation with all the electrons."}, "notes": ["A Bader charge is not an oxidation state: in a salt it's usually smaller, and in an alloy it also counts how the atoms share the space.", "Our own script averages the atoms' charges, and gives any maximum of the density on a bond between two like atoms of a non-metal or metalloid to those atoms.", "The values leave out spin–orbit coupling.", "The remaining notes are on the crystal's structure and ground state.", "Without spin–orbit coupling, the gap in r²SCAN of a halide of Tl or Pb is typically about 10% too narrow.", "With spin–orbit coupling a gap in r²SCAN is usually too narrow, so it needn't be nearer the real one than the gap without."], "values": {"mean_charges_e": {"Tl": 0.93, "H": 0.75, "F": -0.79}, "mean_basin_volumes_Å3": {"Tl": 29.9, "H": 0.9, "F": 17.7}}, "structure": {"cell": {"a": 7.731, "c": 12.02}, "sites": [["Tl", "6b", 0, 0, 0], ["H", "18e", 0.1842, 0, 0.25], ["F", "6a", 0, 0, 0.25], ["F", "18e", 0.311, 0, 0.25]], "relaxed_in": "r²SCAN", "starting_structure": "a calculated one, made by putting other elements into a structure from the Materials Project or the Crystallography Open Database and relaxing it with the learned potential PET-OMat"}, "ground_state": {"method": "r²SCAN", "program": "our DFT code", "energy_above_hull_meV_per_atom": 0, "magnetic_order": "none"}, "run_times": {"this_property": ["Our DFT code, r²SCAN single point with Bader charges (16 atoms, 243 k-points): 15 s on 4 vCPUs (Intel Xeon)."]}}